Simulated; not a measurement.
{"formula": "RbThSe2Cl", "space_group": "P2_1/m", "property": "spin–orbit splittings at the band edges", "method": {"name": "r²SCAN with spin–orbit coupling", "program": "dft", "known_error": "In our tests on 11 semiconductors with no atom heavier than tellurium, r²SCAN's split-off energies were typically 5% under the measured ones (in Carrier and Wei, arXiv:cond-mat/0403409), while its gaps are usually too narrow, and its spin splittings have had only one test against measurement (Sakano et al., arXiv:1205.3005)."}, "notes": ["The bands, and so the gap, were made self-consistent with spin–orbit coupling, with no atom moved.", "The crystal has an inversion, which with time reversal keeps every level twofold, so no band's spins are split.", "Coordinates of k are in the reciprocal axes of the conventional cell.", "The remaining notes are on the crystal's structure and ground state.", "The gap in r²SCAN+rVV10 is typically 20 to 30% too narrow, by our tests."], "structure": {"cell": {"a": 9.144, "b": 4.304, "c": 9.198, "beta": 104.45}, "sites": [["Rb", "2e", 0.2429, 0.25, 0.3134], ["Th", "2e", 0.3318, 0.25, 0.8227], ["Se", "2e", 0.6461, 0.25, 0.375], ["Se", "2e", 0.6612, 0.25, 0.9538], ["Cl", "2e", 0.0296, 0.25, 0.7656]], "relaxed_in": "r²SCAN+rVV10", "starting_structure": "a calculated one from the Alexandria database"}, "values": {"r²SCAN_gap_without_the_coupling_eV": 2.86, "r²SCAN_gap_with_the_coupling_eV": 2.81, "valence_top_at": "zone-boundary point k = (0.5, 0, 0)", "conduction_bottom_at": "zone-boundary point k = (0.5, 0, 0)", "valence_spin_splitting_meV": 0, "valence_spin_splitting_coefficient_α_eV_Å": 0, "conduction_spin_splitting_meV": 0, "conduction_spin_splitting_coefficient_α_eV_Å": 0}, "ground_state": {"method": "r²SCAN+rVV10", "program": "dft", "energy_above_hull_meV_per_atom": 62, "magnetic_order": "none"}, "notes_on_the_results": {"notes": ["Without the coupling, neither edge is a threefold level that lies clear of the other bands, so no split-off energy is given."]}, "run_times": {"this_property": ["r²SCAN single point, 2 runs (10 atoms): 10 s (24 k-points) and 21 s (112 k-points) on 4 vCPUs (Intel Xeon).", "r²SCAN single point with band energies (10 atoms, 24 k-points, bands at 84 k-points): 6 s on 16 vCPUs (AMD EPYC).", "r²SCAN single point with band energies (10 atoms, 24 k-points, bands at 44 k-points): 26 s on 4 vCPUs (Intel Xeon).", "r²SCAN+SOC single point with band energies (10 atoms, 24 k-points, with a search for the band edges over many further k-points): 28 s on 16 vCPUs (Intel Xeon).", "Together these used 13 vCPU-minutes."]}}